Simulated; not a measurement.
{"formula": "C4N4S3", "space_group": "Pbcn", "property": "band gap", "method": {"name": "HSE06, without phonons or spin–orbit coupling, but for the values that name the coupling", "program": "dft", "known_error": ""}, "notes": ["HSE06's band edges were sought on its k-mesh, at points where the ground state's bands lie at or near their edges, and where its own levels pointed to a narrower gap. So a place that symmetry doesn't fix is usually taken from those bands, and is only rough.", "Coordinates of k are in the reciprocal axes of the conventional cell."], "structure": {"cell": {"a": 3.774, "b": 16.702, "c": 10.761}, "sites": [["C", "8d", 0.0888, 0.086, 0.193], ["C", "8d", 0.1835, 0.0105, 0.1425], ["N", "8d", 0.164, 0.2482, 0.1389], ["N", "8d", 0.231, 0.4493, 0.1017], ["S", "4c", 0, 0.2959, 0.25], ["S", "8d", 0.2355, 0.1593, 0.0935]], "relaxed_in": "r²SCAN+rVV10", "starting_structure": "a measured one from the Crystallography Open Database"}, "values": {"band_gap_eV": 3.59, "gap_type": "indirect", "valence_top_at": "near k = (0.21, 0.42, 0.17)", "conduction_bottom_at": "near k = (0, 0, 0.33)", "least_direct_gap_eV": 3.64, "least_direct_gap_at": "near k = (0.19, 0.44, 0.16)", "band_gap_with_spin_orbit_eV": 3.59}, "ground_state": {"method": "r²SCAN+rVV10", "program": "dft", "energy_above_hull_meV_per_atom": 564, "band_gap_eV": 2.96, "magnetic_order": "none"}, "notes_on_the_results": {"notes": ["Spin–orbit coupling doesn't change the gap in r²SCAN on this structure, and so is taken not to change HSE06's.", "The remaining notes are on the crystal's structure and ground state.", "Its volume ends 5% smaller than in the measured structure from which it began. The calculation leaves out thermal and zero-point expansion."]}, "run_times": {"this_property": ["HSE06 single point with band energies (44 atoms, 12 k-points, bands at 8 k-points): 41 s on 32 vCPUs (Intel Xeon).", "r²SCAN single point (44 atoms, 16 k-points): 33 s on 4 vCPUs (Intel Xeon).", "r²SCAN single point (44 atoms, 60 k-points): 8 s on 16 vCPUs (AMD EPYC).", "r²SCAN single point with band energies, 3 runs (44 atoms, 16 k-points): from 13 s (bands at 15 k-points) to 20 s (bands at 47 k-points) on 16 vCPUs, summing to 49 s.", "r²SCAN+SOC single point with band energies (44 atoms, 16 k-points, with a search for the band edges over many further k-points): 20 s on 16 vCPUs (AMD EPYC).", "Together these used 45 vCPU-minutes.", "Of these, the runs added for a study of the band edges with spin–orbit coupling (methods run: r²SCAN, r²SCAN+SOC) used 23 vCPU-minutes.", "A calculation may also rest on runs that weren't added for it."]}}